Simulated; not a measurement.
{"material": "Hf0.5Zr0.5O2 with uncompensated vacancies on 4.69% of the O sites, stress-free", "wanted": "its permittivity, stiffness and piezoelectric constants", "series": ["Hf0.5Zr0.5O2 with n uncompensated anion vacancies, in a cell of 32 formula units, stress-free: the number n changes", "Fluorite oxides with 3 uncompensated anion vacancies, in a cell of 32 formula units, stress-free: the host changes"], "method": "Plane-wave PAW DFT in our DFT code, at 0 K, in a neutral periodic cell of 32 formula units, Hf16Zr16O61, with a smooth cutoff centred at 570 eV (510 in HSE06). Structures were searched with the learned potential PET-MAD, and relaxed on the forces of r²SCAN+rVV10. The cations are in one fixed quasi-random arrangement. Vacancies and guest anions are on the lowest sites that a search of each stress-free phase found. The search for the tetragonal phase leans against forms in which Hf and Zr lose their eighth bond, so such a form can lie lower. The cell's edges are relaxed and its angles held, but for the monoclinic one. Values in r²SCAN, PBEsol, LDA and HSE06 are each relaxed again in that functional, on its own lattice. Gaps are between the last filled and the first empty level on four k-points that include Γ, after a search for lower electronic states. Optical permittivities and Born charges are by perturbation theory, on k-points that our DFT code refines. The ions' harmonic response, the stiffness and the Berry phases are by finite differences on the k-point (¼, ¼, ¼), and in HSE06 on those four points.", "definitions": "Permittivities are relative and at fixed strain, stiffnesses are at fixed field, and piezoelectric constants are the proper ones. All are those of one domain, with no part from moving walls, hopping defects or a change of phase. Axes 1, 2 and 3 are x, y and z, which lie along or near each cell's a, b and c. In the polar phase a is the long axis, and c points along the polarisation as counted from the fluorite structure. The tetragonal phase has a cell like the fluorite's, and its fourfold axis is that of its largest shift, which is usually a. d33f is along c, with the plane across it clamped. A mean is a third of the trace. The effective polar frequency is that at which one vibration with all the Born charges' strength would give the ions' part of the permittivity. The shifts are means along axis 3, for a field or a strain along it, and linearity is tested only there. Coordinations are Hoppe's effective ones.", "known_errors": ["Mean errors of r²SCAN+rVV10 against measurements at room temperature, with marks that were set beforehand: monoclinic and polar fluorites' static permittivity, 17% on 4 values (mark 25%); bulk yttria-stabilised zirconia's static permittivity, 21% on 4 values (mark 20%) and 44% on 1 change with doping, which misses; doped tetragonal and cubic films' static permittivity, 41% on 6 values (mark 25%), which misses; yttria-stabilised zirconia's optical permittivity, 9% on 1 value (mark 10%).", "For HfO2 and its alloys alone, the sizes were off by these amounts: static permittivity −31 to +145% (8 values).", "For ZrO2 and its alloys alone, the sizes were off by these amounts: static permittivity −11 to +27% (6 values); optical permittivity +9% (1 value).", "Laboratories differ by up to about half on these permittivities. Stiffnesses, piezoelectric constants, strained films and uncompensated vacancies weren't checked against measurements.", "Against denser k-meshes, in one or two doped cells, the semilocal permittivities, stiffnesses and e33 moved by 0.2% at most, and the shears' e by under 2%, but the one k-point splits tetragonal HfO2's two equal principal values by up to 6%.", "In 16 polar cells VASP, along our DFT code's patterns of shifts, differed on average by 2.9% in the ions' part of ε33, 3.7% in e33 and 0.6% in C33.", "In 3 doped hafnias, the standard deviation between two or three quasi-random arrangements was 0 to 2% in the monoclinic phase's mean static permittivity, 1 to 5% in the polar one's, 18 to 39% in the tetragonal one's and 7 to 43% in e33.", "In 5 doped zirconias, the standard deviation between two or three quasi-random arrangements was 0 to 1% in the monoclinic phase's mean static permittivity, 1 to 10% in the polar one's, 2 to 7% in the tetragonal one's and 3 to 32% in e33."], "phases": {"polar orthorhombic (Pca2₁)": {"mean_static_permittivity": {"r²SCAN+rVV10": 22.9, "r²SCAN": 23.6, "PBEsol": 24.2, "LDA": 22.9, "HSE06": 22.6}, "static_permittivity_11_22_33": {"r²SCAN+rVV10": [20.4, 24.6, 23.8], "r²SCAN": [20.9, 25.4, 24.5], "PBEsol": [21.7, 26.3, 24.5], "LDA": [20.7, 24.9, 23.0], "HSE06": [19.9, 24.2, 23.7]}, "mean_optical_permittivity": {"r²SCAN+rVV10": 5.51, "r²SCAN": 5.49, "PBEsol": 6.09, "LDA": 6.12, "HSE06": 5.08}, "e33_C_per_m2": {"r²SCAN+rVV10": -2.02, "r²SCAN": -1.82, "PBEsol": -1.93, "LDA": -2.17, "HSE06": -1.74}, "e31_C_per_m2": {"r²SCAN+rVV10": -1.34, "r²SCAN": -1.52, "PBEsol": -1.25, "LDA": -1.05, "HSE06": -1.59}, "e32_C_per_m2": {"r²SCAN+rVV10": -1.55, "r²SCAN": -1.53, "PBEsol": -1.47, "LDA": -1.44, "HSE06": -1.48}, "e15_C_per_m2": {"r²SCAN+rVV10": -0.19, "r²SCAN": -0.23, "PBEsol": -0.19, "LDA": -0.14, "HSE06": -0.25}, "e24_C_per_m2": {"r²SCAN+rVV10": 0.67, "r²SCAN": 0.67, "PBEsol": 0.72, "LDA": 0.73, "HSE06": 0.59}, "d33_pm_per_V": {"r²SCAN+rVV10": -4.9, "r²SCAN": -4.0, "PBEsol": -4.9, "LDA": -6.1, "HSE06": -3.5}, "d31_pm_per_V": {"r²SCAN+rVV10": -1.2, "r²SCAN": -2.2, "PBEsol": -1.0, "LDA": 0.1, "HSE06": -2.7}, "d32_pm_per_V": {"r²SCAN+rVV10": -2.1, "r²SCAN": -1.9, "PBEsol": -2.0, "LDA": -1.9, "HSE06": -1.7}, "d15_pm_per_V": {"r²SCAN+rVV10": -2.0, "r²SCAN": -2.6, "PBEsol": -2.1, "LDA": -1.4, "HSE06": -2.8}, "d24_pm_per_V": {"r²SCAN+rVV10": 7.3, "r²SCAN": 7.4, "PBEsol": 8.4, "LDA": 8.1, "HSE06": 6.3}, "d33f_pm_per_V": {"r²SCAN+rVV10": -6.09, "r²SCAN": -5.33, "PBEsol": -6.06, "LDA": -6.82, "HSE06": -4.86}, "C11_C22_C33_GPa": {"r²SCAN+rVV10": [382, 378, 333], "r²SCAN": [366, 378, 343], "PBEsol": [368, 362, 319], "LDA": [398, 378, 319], "HSE06": [364, 390, 358]}, "C23_C13_C12_GPa": {"r²SCAN+rVV10": [119, 113, 155], "r²SCAN": [120, 107, 146], "PBEsol": [117, 113, 152], "LDA": [124, 126, 170], "HSE06": [122, 105, 144]}, "C44_C55_C66_GPa": {"r²SCAN+rVV10": [92, 95, 134], "r²SCAN": [90, 89, 129], "PBEsol": [85, 89, 127], "LDA": [90, 98, 137], "HSE06": [93, 88, 129]}, "Hill_bulk_and_shear_moduli_GPa": {"r²SCAN+rVV10": [206, 110], "r²SCAN": [203, 108], "PBEsol": [200, 103], "LDA": [213, 109], "HSE06": [205, 110]}, "gap_eV": {"r²SCAN+rVV10": 1.57, "r²SCAN": 1.55, "PBEsol": 1.25, "LDA": 1.22, "HSE06": 2.16}, "lattice_constants_A": {"r²SCAN+rVV10": [5.246, 5.041, 5.033], "r²SCAN": [5.26, 5.053, 5.05], "PBEsol": [5.238, 5.036, 5.025], "LDA": [5.195, 4.998, 4.979], "HSE06": [5.25, 5.047, 5.048]}, "what_explains_them_in_r²SCAN+rVV10": {"volume_per_cation_site_A3": 33.28, "density_g_per_cm3": 8.25, "by_element": {"Hf": {"coordination": 6.7, "bond_A": 2.131, "bader_charge_e": 2.7, "mean_born_charge_e": 5.3, "shift_against_O_pm_per_MV_per_cm": 0.73, "shift_against_O_pm_per_percent_of_strain": -1.33}, "Zr": {"coordination": 6.2, "bond_A": 2.138, "bader_charge_e": 2.49, "mean_born_charge_e": 5.02, "shift_against_O_pm_per_MV_per_cm": 0.81, "shift_against_O_pm_per_percent_of_strain": -1.53}, "O": {"coordination": 3.4, "bond_A": 2.133, "bader_charge_e": -1.36, "mean_born_charge_e": -2.71}}, "largest_shear_stress_that_the_held_shape_leaves_GPa": 0.3, "anions'_mean_polar_shift_A": 0.314, "vacancies'_and_guest_anions'_sites": [{"what": "anion vacancy", "bonded_sites": ["Hf", "Zr", "Zr", "Zr"], "nearest_vacancy_A": 5.6}, {"what": "anion vacancy", "bonded_sites": ["Zr", "Zr", "Zr", "Zr"], "nearest_vacancy_A": 3.5}, {"what": "anion vacancy", "bonded_sites": ["Hf", "Zr", "Zr", "Zr"], "nearest_vacancy_A": 3.5}], "effective_polar_frequency_per_cm": 317, "ions'_part_of_the_permittivity_33": {"linear": 18.5, "between fields of ±1 MV/cm": 18.5}, "with_the_ions_clamped": {"e33_C_per_m2": 0.65, "C33_GPa": 411}, "ions'_part_of_e33_C_per_m2": {"linear": -2.67, "between strains of ±0.5%": -2.67}}}, "tetragonal (P4₂/nmc)": {"mean_static_permittivity": {"r²SCAN+rVV10": 57.4, "r²SCAN": 73.3, "PBEsol": 62.3, "LDA": 46.8, "HSE06": 58.7}, "static_permittivity's_principal_values": {"r²SCAN+rVV10": [18.3, 70.2, 83.8], "r²SCAN": [18.3, 85.0, 116.6], "PBEsol": [19.6, 77.9, 89.4], "LDA": [19.9, 58.4, 62.2], "HSE06": [18.3, 71.0, 86.9]}, "mean_optical_permittivity": {"r²SCAN+rVV10": 5.62, "r²SCAN": 5.58, "PBEsol": 6.23, "LDA": 6.35, "HSE06": 5.2}, "Hill_bulk_and_shear_moduli_GPa": {"r²SCAN+rVV10": [198, 71]}, "gap_eV": {"r²SCAN+rVV10": 1.2, "r²SCAN": 1.22, "PBEsol": 0.89, "LDA": 0.81, "HSE06": 1.81}, "lattice_constants_A": {"r²SCAN+rVV10": [5.172, 5.057, 5.055], "r²SCAN": [5.197, 5.068, 5.066], "PBEsol": [5.155, 5.049, 5.048], "LDA": [5.093, 5.01, 5.009], "HSE06": [5.177, 5.059, 5.057]}, "share_of_Hf_and_Zr_with_eight_bonds_of_those_that_vacancies_allow": {"r²SCAN+rVV10": 1.0, "r²SCAN": 1.0, "PBEsol": 1.0, "LDA": 1.0, "HSE06": 1.0}, "what_explains_them_in_r²SCAN+rVV10": {"volume_per_cation_site_A3": 33.05, "density_g_per_cm3": 8.308, "by_element": {"Hf": {"coordination": 6.5, "bond_A": 2.134, "bader_charge_e": 2.73, "mean_born_charge_e": 5.43, "shift_against_O_pm_per_MV_per_cm": 2.83}, "Zr": {"coordination": 6.3, "bond_A": 2.161, "bader_charge_e": 2.48, "mean_born_charge_e": 4.99, "shift_against_O_pm_per_MV_per_cm": 2.57}, "O": {"coordination": 3.4, "bond_A": 2.147, "bader_charge_e": -1.37, "mean_born_charge_e": -2.73}}, "largest_shear_stress_that_the_held_shape_leaves_GPa": 0.3, "anions'_mean_tetragonal_shift_along_a_b_c_A": [0.26, 0.01, 0.01], "vacancies'_and_guest_anions'_sites": [{"what": "anion vacancy", "bonded_sites": ["Hf", "Zr", "Zr", "Zr"], "nearest_vacancy_A": 4.4}, {"what": "anion vacancy", "bonded_sites": ["Zr", "Zr", "Zr", "Zr"], "nearest_vacancy_A": 4.4}, {"what": "anion vacancy", "bonded_sites": ["Hf", "Zr", "Zr", "Zr"], "nearest_vacancy_A": 4.4}], "effective_polar_frequency_per_cm": 184, "ions'_part_of_the_permittivity_33": {"linear": 67.0, "between fields of ±1 MV/cm": 66.7}}}, "monoclinic (P2₁/c)": {"mean_static_permittivity": {"r²SCAN+rVV10": 19.0, "r²SCAN": 19.3, "PBEsol": 20.1, "LDA": 19.3, "HSE06": 18.4}, "static_permittivity's_principal_values": {"r²SCAN+rVV10": [15.6, 19.6, 21.9], "r²SCAN": [15.8, 19.8, 22.2], "PBEsol": [16.4, 20.5, 23.3], "LDA": [15.8, 19.7, 22.4], "HSE06": [15.3, 18.7, 21.0]}, "mean_optical_permittivity": {"r²SCAN+rVV10": 5.43, "r²SCAN": 5.37, "PBEsol": 5.99, "LDA": 6.07, "HSE06": 4.94}, "Hill_bulk_and_shear_moduli_GPa": {"r²SCAN+rVV10": [161, 95]}, "gap_eV": {"r²SCAN+rVV10": 1.12, "r²SCAN": 1.09, "PBEsol": 0.79, "LDA": 0.75, "HSE06": 1.62}, "lattice_constants_A": {"r²SCAN+rVV10": [5.232, 5.097, 5.215], "r²SCAN": [5.279, 5.125, 5.209], "PBEsol": [5.242, 5.099, 5.202], "LDA": [5.181, 5.052, 5.171], "HSE06": [5.288, 5.132, 5.188]}, "what_explains_them_in_r²SCAN+rVV10": {"angles_deg": [90.0, 90.0, 98.9], "volume_per_cation_site_A3": 34.35, "density_g_per_cm3": 7.992, "by_element": {"Hf": {"coordination": 6.7, "bond_A": 2.128, "bader_charge_e": 2.68, "mean_born_charge_e": 5.25, "shift_against_O_pm_per_MV_per_cm": 0.5}, "Zr": {"coordination": 6.1, "bond_A": 2.135, "bader_charge_e": 2.48, "mean_born_charge_e": 4.94, "shift_against_O_pm_per_MV_per_cm": 0.53}, "O": {"coordination": 3.4, "bond_A": 2.132, "bader_charge_e": -1.36, "mean_born_charge_e": -2.67}}, "largest_shear_stress_that_the_held_shape_leaves_GPa": 0.2, "vacancies'_and_guest_anions'_sites": [{"what": "anion vacancy", "bonded_sites": ["Zr", "Zr", "Zr", "Zr"], "nearest_vacancy_A": 2.5}, {"what": "anion vacancy", "bonded_sites": ["Zr", "Zr", "Zr"], "nearest_vacancy_A": 2.5}, {"what": "anion vacancy", "bonded_sites": ["Hf", "Zr", "Zr", "Zr"], "nearest_vacancy_A": 3.6}], "effective_polar_frequency_per_cm": 354, "ions'_part_of_the_permittivity_33": {"linear": 14.1, "between fields of ±1 MV/cm": 14.1}}}}, "changes": {"from": "Hf0.5Zr0.5O2, stress-free", "the polar phase's mean static permittivity": {"r²SCAN+rVV10": 0.0, "r²SCAN": 0.0, "PBEsol": 0.0, "LDA": 0.2, "HSE06": -0.1, "methods_agree_on_the_sign": "too close to tell"}, "the polar phase's e33, in C/m²": {"r²SCAN+rVV10": -0.5, "r²SCAN": -0.45, "PBEsol": -0.49, "LDA": -0.56, "HSE06": -0.39, "methods_agree_on_the_sign": "yes"}, "the polar phase's d33 with its plane clamped, in pm/V": {"r²SCAN+rVV10": -2.21, "r²SCAN": -1.85, "PBEsol": -2.24, "LDA": -2.66, "HSE06": -1.54, "methods_agree_on_the_sign": "yes"}, "the tetragonal phase's mean static permittivity": {"r²SCAN+rVV10": -2.8, "r²SCAN": -4.0, "PBEsol": -1.1, "LDA": 0.6, "HSE06": -4.2, "methods_agree_on_the_sign": "no"}, "the monoclinic phase's mean static permittivity": {"r²SCAN+rVV10": 0.5, "r²SCAN": 0.5, "PBEsol": 0.7, "LDA": 0.8, "HSE06": 0.3, "methods_agree_on_the_sign": "yes"}}, "r²SCAN+rVV10_structure_of_the_polar_phase": {"cell_A": [[10.493, 0.0, 0.0], [0.0, 10.083, 0.0], [0.0, 0.0, 10.066]], "fractional_positions": {"Hf": "0.9836 0.9939 0.9987; 0.9829 0.9894 0.5019; 0.0180 0.7598 0.2495; 0.9845 0.4896 0.4977; 0.0161 0.2577 0.7509; 0.7335 0.7574 0.5008; 0.7330 0.2576 0.5003; 0.5165 0.7584 0.7490; 0.5176 0.7598 0.2486; 0.4844 0.4919 0.9986; 0.4837 0.4910 0.4997; 0.5159 0.2603 0.7495; 0.2656 0.9914 0.2502; 0.2333 0.7603 0.9993; 0.2347 0.7593 0.4998; 0.2327 0.2596 0.0012", "Zr": "0.0173 0.7554 0.7488; 0.9859 0.4902 0.0064; 0.0123 0.2596 0.2522; 0.7637 0.9906 0.7527; 0.7670 0.9909 0.2522; 0.7371 0.7595 0.9990; 0.7668 0.4907 0.7511; 0.7666 0.4925 0.2493; 0.7332 0.2579 0.0001; 0.4835 0.9911 0.9994; 0.4845 0.9903 0.5009; 0.5147 0.2585 0.2499; 0.2650 0.9920 0.7488; 0.2667 0.4909 0.7488; 0.2684 0.4952 0.2482; 0.2315 0.2572 0.4972", "O": "0.8807 0.8536 0.6304; 0.8698 0.8499 0.3753; 0.8847 0.8528 0.1171; 0.9329 0.5907 0.8189; 0.8166 0.5855 0.5620; 0.9421 0.5842 0.3131; 0.8156 0.5844 0.0654; 0.8706 0.3537 0.8808; 0.8829 0.3525 0.6246; 0.8679 0.3522 0.3692; 0.9344 0.0865 0.8168; 0.8155 0.0869 0.5621; 0.9371 0.0834 0.3181; 0.8179 0.0922 0.0720; 0.6181 0.8939 0.8744; 0.6316 0.8927 0.6244; 0.6180 0.8939 0.3751; 0.6337 0.8950 0.1245; 0.6881 0.6645 0.8128; 0.5667 0.6595 0.5673; 0.6875 0.6650 0.3162; 0.5656 0.6612 0.0661; 0.6171 0.3973 0.8745; 0.6326 0.3945 0.6245; 0.6159 0.3936 0.3759; 0.6361 0.3935 0.1248; 0.6847 0.1647 0.8149; 0.5655 0.1620 0.5672; 0.6846 0.1604 0.3184; 0.5641 0.1607 0.0674; 0.3664 0.8545 0.8738; 0.3828 0.8519 0.6243; 0.3677 0.8539 0.3735; 0.3819 0.8548 0.1247; 0.4370 0.5877 0.8161; 0.3168 0.5891 0.5656; 0.4388 0.5898 0.3165; 0.3158 0.5894 0.0627; 0.3682 0.3536 0.8745; 0.3835 0.3543 0.6237; 0.3622 0.3592 0.3743; 0.3836 0.3562 0.1229; 0.4357 0.0883 0.8142; 0.3139 0.0848 0.5644; 0.4338 0.0886 0.3167; 0.3137 0.0895 0.0667; 0.1122 0.8928 0.8757; 0.1328 0.8932 0.6237; 0.1187 0.8961 0.3749; 0.1328 0.8977 0.1251; 0.1875 0.6613 0.8174; 0.0662 0.6596 0.5635; 0.1851 0.6621 0.3185; 0.0680 0.6636 0.0692; 0.1188 0.3947 0.8736; 0.1305 0.3965 0.6166; 0.1304 0.3951 0.1323; 0.1852 0.1624 0.8170; 0.0652 0.1572 0.5715; 0.1849 0.1642 0.3132; 0.0629 0.1666 0.0598"}}, "run_times": ["one phase's search with PET-MAD, and its r²SCAN+rVV10 relaxations in our DFT code, 3 runs (96 atoms): 60 to 85 s each on 4 vCPUs (AMD EPYC).", "r²SCAN+rVV10 single points in our DFT code with a vacancy on each distinct site, and relaxations with steps from PET-MAD, 4 runs (94 to 95 atoms): 2,392 to 3,809 s each on 4 vCPUs (AMD EPYC).", "r²SCAN+rVV10 single points in our DFT code with a vacancy on each distinct site, and relaxations with steps from PET-MAD, 5 runs (93 to 94 atoms): 1,420 to 1,582 s each on 8 vCPUs (AMD EPYC).", "r²SCAN+rVV10 relaxations and responses to fields and strains, for 3 phases, in our DFT code (93 atoms): 217 s on one H200.", "the phases relaxed again in r²SCAN, in our DFT code, with steps from PET-MAD (93 atoms): 293 s on 8 vCPUs (AMD EPYC).", "r²SCAN relaxations and responses to fields and strains, for 3 phases, in our DFT code (93 atoms): 132 s on one H200.", "the phases relaxed again in PBEsol, in our DFT code, with steps from PET-MAD (93 atoms): 312 s on 8 vCPUs (AMD EPYC).", "PBEsol relaxations and responses to fields and strains, for 3 phases, in our DFT code (93 atoms): 108 s on one H200.", "the phases relaxed again in LDA, in our DFT code, with steps from PET-MAD (93 atoms): 303 s on 8 vCPUs (AMD EPYC).", "LDA relaxations and responses to fields and strains, for 3 phases, in our DFT code (93 atoms): 93 s on one H200.", "HSE06 relaxations and responses to fields and strains, for 3 phases, in our DFT code (93 atoms): 491 s on one H200."]}